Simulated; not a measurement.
{"formula": "SeS2", "space_group": "P1", "property": "large polarons", "method": {"name": "r²SCAN+rVV10, by Fröhlich's model and Feynman's solution of it, from the band masses, the Born charges and the vibrations at Γ, with the response to a field in r²SCAN", "program": "dft", "known_error": "In our tests on six simple semiconductors and halides, the electrons' coupling lay within 20% of the value that follows from measurements in five (listed by Devreese, arXiv:cond-mat/0004497) and was half of it in CuCl (whose measured phonon we took from memory), and holes, edges of d or f bands and compounds of Pb, Bi or Po weren't tested."}, "notes": ["Spin–orbit coupling is left out. Where an edge is made of the levels of Se, other than s levels, it can change that carrier's mass severalfold, and the other values change with the mass.", "Masses are in electron masses, at the polar phonons' energy from each band edge, and α is the Fröhlich coupling. The model leaves out short-range forces, which can trap a carrier whatever its α.", "Here k is in the reciprocal vectors of the cell that is given.", "The remaining notes are on the crystal's structure and ground state.", "The gap in r²SCAN+rVV10 is typically 20 to 30% too narrow, by our tests."], "values": {"electron_frohlich_coupling": 0.215, "electron_polaron_binding_meV": 3.6, "electron_polaron_mass_m_e": 0.7, "hole_frohlich_coupling": null, "hole_polaron_binding_meV": null, "hole_polaron_mass_m_e": null, "mean_longitudinal_polar_phonon_meV": 17}, "structure": {"cell": {"a": 4.532, "b": 6.285, "c": 6.257, "alpha": 78.89, "beta": 88.56, "gamma": 69.65}, "sites": [["Se", "1a", 0, 0, 0], ["Se", "1a", 0.0176, 0.0066, 0.3744], ["S", "1a", 0.1636, 0.3077, 0.3815], ["S", "1a", 0.5703, 0.2996, 0.8747], ["S", "1a", 0.7155, 0.5695, 0.7451], ["S", "1a", 0.752, 0.5701, 0.4123]], "relaxed_in": "r²SCAN+rVV10", "starting_structure": "a calculated one from the Alexandria database"}, "ground_state": {"method": "r²SCAN+rVV10", "program": "dft", "energy_above_hull_meV_per_atom": 45, "magnetic_order": "none"}, "notes_on_the_results": {"notes": ["ε∞ is 5.18 and ε₀ is 5.39, and 1/ε∞ − 1/ε₀, as a mean over directions, is 0.00768. The longitudinal polar modes that screen most lie between 8 and 43 meV. One mean stands for them only roughly.", "Electrons, at the zone-boundary point k = (0, 0.5, 0.5): the conductivity mass is 0.67, and α uses ⟨√m⟩² = 0.77. Summed over the polar modes, α is 0.21, and with a mean phonon of 17 meV the length √(ħ/2mω) is 17.2 Å. The polaron is bound by 3.6 meV, and its mass is 0.70. By direction and band, the masses run from about 0.36 to 2.1 or more, so one mass stands for them only roughly.", "Holes, at the zone-boundary point k = (0.5, 0.5, 0): the conductivity mass is 1.8, and α uses ⟨√m⟩² = 2.5. Summed over the polar modes, α is 0.42, and with a mean phonon of 16 meV the length √(ħ/2mω) is 9.6 Å. The polaron is bound by 6.9 meV, and its mass is 2.1. With the band's anisotropy, the coupling is taken to add to the polaron's mass as α = 0.64 would in a round band. By direction and band, the masses run from about 0.71 to 18 or more, so one mass stands for them only roughly. None of these numbers for the holes counts as a value, since in r²SCAN+rVV10 another valley at the zone-boundary point k = (0.5, 0, 0), or a flat stretch of the band, lies within 0.05 eV of their edge, and the model leaves that out."]}, "run_times": {"this_property": ["r²SCAN+rVV10 finite-difference Γ-point phonons with their ground state (6 atoms, 96 k-points): 47 s on 16 vCPUs (AMD EPYC).", "r²SCAN DFPT permittivity and Born charges with their ground state (6 atoms, 96 k-points, further k-points of its own for the field's response): 19 s on 16 vCPUs (AMD EPYC).", "r²SCAN+rVV10 single point with band energies, 2 runs (6 atoms, 60 k-points, bands at 189 k-points): 7 to 9 s each on 16 vCPUs (AMD EPYC).", "r²SCAN+rVV10 single point with band energies, 3 runs (6 atoms, 60 k-points, bands at 7 k-points): 8 to 10 s each on 4 vCPUs (AMD EPYC), summing to 27 s.", "Together these used 24 vCPU-minutes."]}}